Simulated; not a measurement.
{"material": "amorphous Ge₁₃Sb₁₁Te₇₆", "family": "selector and phase-change alloys", "design": {"base": "Te", "second": "Ge", "second_percent": 13, "third": "Sb", "third_percent": 11, "fourth": null, "fourth_percent": 0}, "nominal_atomic_percent": {"Ge": 13.0, "Sb": 11.0, "Te": 76.0}, "method": "One cell of this glass, which learned potentials quenched from the melt and DFT then relaxed. One cell's values scatter about the glass's. The melts were cooled under a load, which was chosen to bring six trial glasses near their measured densities. So fast a quench leaves more disorder than a real glass has, and the composition may really crystallise or unmix. VASP then calculated the cells in r²SCAN+rVV10 at one k-point, without spin. A cell counts as relaxed if no force is over 0.15 eV/Å. A learned potential proposes how the ions follow a strain or a field, and directions in which it slides are pinned. That can leave one cell's modulus a fifth too high. The moduli are Voigt's averages, an upper bound. Neighbours are counted within 0.4 Å of the sum of their covalent radii but not across four-membered rings, and their means are over the atoms. The mean bond length averages each kind of bond's median. The formation energy is from the elements' crystals and molecules, whose runs had their own cutoff and k-meshes, with no correction. The electrons' responses are plain r²SCAN's. The spectrum is of independent electrons on a finer mesh, with the empty bands raised by HSE06's shift. Tauc's line is fitted where α is 100,000 to 400,000 per cm. The index is at 1550 nm, from that spectrum alone. The index leaves out the defects' absorption, below the Tauc gap or under 0.25 eV in r²SCAN. A nearly gapless cell's index can be a fifth from the others'.", "check_against_measurements": {"summary": "Against measurements on chalcogenide films and glasses, this method's mean error, and its root-mean-square error in a change, were: density 3% low and 4% (32 cases, and 1 with no value); Young's modulus 14% low and 20% (32 cases); index 7% high and 11% (18 cases); dielectric constant κ 4% high and 24% (8 cases, and 2 with no value); Tauc gap 22% low and 29% (27 cases). Over amorphous materials of all sorts, they were 1% high and 2% for 50 bond lengths, and 1% high and 13% for 53 coordination numbers. Between like materials the Tauc gap did no better than predicting no change. There were too few cases to judge dielectric constant κ. No formation energy or thermal conductivity was compared.", "properties": {"density": {"bar": "met", "least_change_taken_as_resolved": "10%"}, "Young's modulus": {"bar": "missed, with an error in a change of 20%, against a bar of 13% and 44% for predicting no change", "least_change_taken_as_resolved": "22%"}, "refractive index": {"bar": "missed, with an error in a change of 11%, against a bar of 3.5% and 22% for predicting no change", "least_change_taken_as_resolved": "13%"}, "mean bond length": {"bar": "missed, with an error in a change of 2.7% among films, against a bar of 2% and 22% for predicting no change", "least_change_taken_as_resolved": "4%"}, "mean coordination number": {"bar": "missed, with an error in a change of 13% (15% among films), against a bar of 10% and 69% for predicting no change", "least_change_taken_as_resolved": "17%"}}, "failed": {"Tauc gap, between like materials": "an error in a change of 29%, against a bar of 9% and 24% for predicting no change"}}, "atoms_in_the_cell": {"Ge": 13, "Sb": 10, "Te": 74}, "density_g_per_cm3": 5.652, "youngs_modulus_gpa": 21.358, "mean_coordination": 2.474, "mean_bond_length_angstrom": 2.79, "formation_energy_ev_per_atom": 0.066, "refractive_index": 4.823, "tauc_gap_ev": 0.536, "bulk_modulus_gpa": 17.093, "shear_modulus_gpa": 8.267, "hse06_gap_between_levels_at_gamma_ev": 0.343, "failures": ["It gave no response to a field. Its gap in r²SCAN is under 0.25 eV, which is too narrow for a finite field."], "structure_from_the_learned_potential": {"cubic_cell_side_angstrom": 15.007, "positions_angstrom": {"Ge": [[5.046, 0.6, 14.355], [5.883, 3.729, 3.847], [7.35, 10.527, 2.236], [4.434, 10.235, 1.068], [4.186, 2.977, 6.529], [13.853, 7.601, 4.357], [10.666, 11.613, 2.555], [2.466, 13.968, 12.51], [11.821, 5.593, 6.793], [9.247, 4.122, 2.219], [2.956, 6.803, 6.402], [5.697, 12.11, 9.689], [13.869, 11.55, 4.985]], "Sb": [[1.553, 6.329, 1.171], [2.043, 12.264, 8.715], [3.398, 1.299, 2.526], [13.797, 13.517, 11.297], [14.042, 5.101, 13.059], [8.002, 2.599, 6.646], [4.986, 9.824, 5.2], [9.501, 9.095, 10.987], [4.434, 8.238, 11.786], [14.845, 10.255, 1.903]], "Te": [[0.601, 9.887, 12.057], [9.96, 5.679, 11.638], [1.663, 1.921, 13.275], [13.619, 12.861, 7.239], [13.066, 7.018, 11.183], [7.212, 10.176, 8.771], [5.245, 5.434, 11.594], [6.745, 4.353, 1.471], [14.546, 3.938, 10.474], [11.485, 3.316, 8.078], [10.717, 3.604, 0.166], [1.704, 5.957, 13.37], [9.773, 6.495, 3.181], [2.553, 14.566, 4.723], [12.272, 13.247, 1.341], [12.057, 5.221, 4.165], [10.7, 6.277, 14.383], [7.276, 13.534, 11.219], [11.575, 14.327, 5.867], [6.49, 1.268, 4.524], [1.239, 14.645, 10.02], [7.543, 2.7, 10.567], [11.609, 1.87, 11.848], [13.732, 0.736, 13.293], [14.491, 13.358, 3.131], [0.857, 9.83, 4.555], [3.375, 4.913, 8.193], [0.566, 5.807, 5.608], [2.178, 3.207, 10.693], [6.094, 7.611, 9.628], [0.123, 12.374, 13.544], [14.217, 10.793, 9.816], [7.284, 0.88, 0.629], [5.66, 7.982, 1.355], [9.709, 1.965, 3.705], [13.99, 2.177, 7.372], [7.029, 9.107, 13.364], [13.832, 7.213, 7.408], [3.423, 13.892, 0.455], [8.54, 4.803, 9.008], [2.109, 1.257, 6.843], [3.55, 11.361, 11.052], [9.204, 14.308, 7.258], [4.989, 0.284, 11.75], [0.825, 1.37, 1.329], [7.669, 9.208, 4.605], [9.869, 11.927, 10.488], [2.274, 8.858, 7.926], [6.8, 5.077, 5.848], [9.667, 9.936, 0.874], [11.772, 10.111, 4.375], [11.783, 8.973, 12.761], [13.957, 7.438, 1.425], [9.885, 14.94, 13.513], [2.032, 9.468, 0.315], [4.147, 7.489, 3.836], [1.872, 7.525, 10.338], [8.27, 13.313, 0.298], [4.439, 11.763, 3.189], [11.248, 9.039, 8.553], [14.169, 2.837, 4.694], [4.581, 13.21, 7.639], [12.369, 1.386, 3.09], [3.256, 3.931, 3.856], [8.268, 11.815, 6.033], [4.039, 2.993, 14.508], [9.785, 7.235, 7.029], [7.531, 5.796, 13.166], [6.048, 1.614, 8.474], [5.519, 11.411, 14.004], [8.547, 12.932, 3.461], [14.8, 3.982, 1.527], [11.23, 12.586, 12.862], [11.451, 0.362, 9.59]]}}, "structure_relaxed_by_dft": {"cubic_cell_side_angstrom": 15.051, "positions_angstrom": {"Ge": [[5.104, 0.555, 14.383], [5.826, 3.558, 3.886], [7.359, 10.653, 2.283], [4.475, 10.236, 0.929], [4.148, 2.795, 6.598], [13.884, 7.704, 4.479], [10.706, 11.703, 2.621], [2.494, 14.08, 12.511], [11.796, 5.79, 6.797], [9.179, 4.218, 2.224], [2.981, 6.796, 6.379], [5.793, 12.072, 9.644], [13.94, 11.65, 4.986]], "Sb": [[1.381, 6.087, 1.184], [2.151, 12.35, 8.614], [3.278, 1.166, 2.473], [13.874, 13.573, 11.277], [14.058, 5.07, 12.935], [8.093, 2.179, 6.578], [4.839, 9.771, 5.117], [9.67, 9.158, 10.95], [4.501, 8.335, 11.94], [15.028, 10.257, 1.905]], "Te": [[0.705, 10.032, 12.106], [9.995, 5.734, 11.707], [1.674, 1.923, 13.128], [13.665, 12.941, 7.252], [13.162, 7.103, 11.196], [7.268, 10.007, 8.745], [5.273, 5.502, 11.859], [6.639, 4.223, 1.474], [14.594, 4.011, 10.307], [11.453, 3.533, 8.152], [10.738, 3.688, 0.239], [1.627, 5.981, 13.421], [9.701, 6.601, 3.188], [2.445, 14.451, 4.669], [12.319, 13.291, 1.338], [12.033, 5.378, 4.141], [10.784, 6.351, 14.424], [7.376, 13.525, 11.23], [11.552, 14.4, 6.053], [6.299, 1.037, 4.635], [1.292, 14.686, 10.031], [7.605, 2.927, 10.478], [11.615, 1.881, 11.943], [13.746, 0.704, 13.339], [14.513, 13.525, 3.154], [0.877, 9.899, 4.623], [3.521, 4.913, 8.184], [0.503, 5.831, 5.714], [2.199, 3.281, 10.596], [5.93, 7.53, 9.661], [0.152, 12.527, 13.596], [14.362, 10.867, 9.835], [7.31, 0.85, 0.695], [5.696, 7.976, 1.308], [9.725, 2.048, 3.672], [13.954, 2.149, 7.398], [7.146, 9.163, 13.343], [13.859, 7.396, 7.458], [3.4, 13.932, 0.475], [8.61, 5.054, 8.993], [1.946, 1.125, 6.769], [3.584, 11.405, 10.979], [9.168, 14.173, 7.468], [5.114, 0.257, 11.762], [0.731, 1.35, 1.229], [7.552, 9.225, 4.618], [9.964, 12.01, 10.513], [2.522, 8.849, 8.002], [6.907, 4.764, 5.897], [9.712, 10.023, 0.943], [11.848, 10.194, 4.426], [11.913, 9.067, 12.79], [14.0, 7.554, 1.483], [9.906, 14.917, 13.647], [2.085, 9.408, 0.231], [4.133, 7.398, 3.745], [1.911, 7.642, 10.435], [8.306, 13.317, 0.417], [4.398, 11.735, 3.1], [11.452, 9.26, 8.533], [14.116, 2.954, 4.767], [4.705, 13.289, 7.594], [12.395, 1.313, 3.283], [3.192, 3.772, 4.094], [8.225, 11.759, 6.159], [4.041, 2.933, 14.517], [9.828, 7.538, 7.035], [7.66, 5.958, 13.338], [6.138, 1.515, 8.61], [5.557, 11.475, 13.93], [8.556, 12.978, 3.578], [14.59, 3.881, 1.47], [11.308, 12.6, 12.907], [11.629, 0.526, 9.598]]}}, "run_times": ["melt and quench on a learned NEP in LAMMPS, and an anneal on PET-MAD-S 1.6, 6 runs (97 to 102 atoms): 1,118 to 1,621 s each on 4 vCPUs (AMD EPYC).", "r²SCAN+rVV10 relaxation in VASP, 6 runs (97 to 102 atoms): 801 to 2,684 s each on 16 vCPUs (AMD EPYC, Intel Xeon).", "r²SCAN response to a field in VASP, with no result, 3 runs: 83 to 135 s each on 16 vCPUs (AMD EPYC, Intel Xeon).", "r²SCAN+rVV10 elastic constants in VASP, 6 runs (97 to 102 atoms): 1,393 to 2,421 s each on 16 vCPUs (AMD EPYC, Intel Xeon).", "HSE06 levels in VASP, 4 runs (97 to 102 atoms): 255 to 401 s each on 16 vCPUs (AMD EPYC, Intel Xeon).", "r²SCAN optical spectrum in VASP, 4 runs (97 to 102 atoms): 593 to 1,131 s each on 16 vCPUs (AMD EPYC, Intel Xeon).", "r²SCAN response to a field in VASP (102 atoms): 1,932 s on 16 vCPUs (AMD EPYC).", "r²SCAN+rVV10 force constants in VASP (102 atoms): 466 s on 16 vCPUs (AMD EPYC)."]}